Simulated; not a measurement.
{"formula": "VS2", "space_group": "P6_3/mmc", "property": "orbital make-up of the electronic states", "method": {"name": "r²SCAN+rVV10, with Löwdin's projections of the states", "program": "our DFT code", "known_error": "In our tests on 61 crystals, our DFT code and VASP agreed within 0.05 eV on a centre and 1 point on a share nine times in ten, but another choice of orbitals often changes a share by 10 to 60% of itself, and typically moves a centre by 0.1 eV, or by 0.3 for an early metal's d and 0.7 for a metal's p."}, "notes": ["Our DFT code projects the states on free atoms' orbitals, made orthogonal by Löwdin's method, and our own script averages over energy, so counts and shares are approximate.", "A shell's centre is the mean energy of the middle 80% of its filled states, over all its element's atoms, and its marks are the means around their 10% and 90% points. Its count includes its share of the bonds, so a formally empty shell has one too.", "Energies are from the valence-band top, and states are counted down to −17 eV. A shell may have gaps between its marks, so its centre is a mean and needn't be a level. Weight in a distant band can pull a mark far out, and the centre too.", "The shares of the highest filled and the lowest empty state are means over any states that are degenerate with them. Those within 0.3 eV can differ, since a flatter band nearby can outweigh that state.", "The rest of the states lies in shells that aren't named, such as most elements' outer s, or in no orbital, as between the atoms. Most metals' empty p shells aren't projected on, so their neighbours' counts and shares take in part of that weight.", "The remaining notes are on the crystal's structure and ground state.", "r²SCAN+rVV10 can choose the wrong magnetic order, or give one to a crystal that really has none."], "caution": "The crystal's structure or ground state is in some doubt; see the notes after the results.", "values": {"filled_shells": {"V 3d": {"electrons_per_atom": 3.8, "centre_eV": -2.73, "lower_mark_eV": -6.9, "upper_mark_eV": -0.9}, "S 3p": {"electrons_per_atom": 4.4, "centre_eV": -3.32, "lower_mark_eV": -5.5, "upper_mark_eV": -1.4}}, "shares_within_0.3_eV_of_the_valence_band_top_percent": {"V 3d": 59, "S 3p": 37, "the rest": 4}, "shares_within_0.3_eV_of_the_conduction_band_bottom_percent": {"V 3d": 81, "S 3p": 12, "the rest": 7}, "shares_of_the_highest_filled_state_percent": {"V 3d": 62, "S 3p": 34, "the rest": 4}, "shares_of_the_lowest_empty_state_percent": {"V 3d": 76, "S 3p": 14, "the rest": 10}}, "structure": {"cell": {"a": 3.174, "c": 12.196}, "sites": [["V", "2c", "1/3", "2/3", 0.25], ["S", "4f", "1/3", "2/3", 0.6286]], "relaxed_in": "r²SCAN+rVV10", "starting_structure": "a calculated one from the Alexandria database"}, "ground_state": {"method": "r²SCAN+rVV10", "program": "our DFT code", "energy_above_hull_meV_per_atom": 14, "magnetic_order": "antiferromagnetic"}, "notes_on_the_results": {"notes": ["The remaining notes are on the crystal's structure and ground state.", "Calculated moments can open a gap as narrow as this crystal's in one that is really a metal, as r²SCAN's do in TaSe₂, though a real gap may also be wider."]}, "run_times": {"this_property": ["Our DFT code, r²SCAN+rVV10 single point with density of states (6 atoms, 363 k-points, 2,000-point k-mesh for the density of states, spin-polarised): 17 s on 16 vCPUs (AMD EPYC)."]}}